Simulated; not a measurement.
{"formula": "NaAg2GaF8", "space_group": "C2/m", "property": "relaxed structure and formation energy", "method": {"name": "r²SCAN", "program": "dft", "known_error": "On oxides and halides in our tests, it missed measured formation enthalpies by 0.07 eV per atom and volumes by 1% on average. Its competing phases and elements may have used any of our builds. Put on one zero, their energies agreed within 0.13 meV per atom in nine of ten, but about one magnetic run in fifty ended in another state."}, "notes": ["A learned potential took the relaxation's first steps, and DFT finished it. No distortion of lower symmetry was looked for, except any that an order of spins or orbitals brings, so the crystal may be unstable against one.", "The hull is built from a list of measured and predicted phases of these elements, in the same method. Most of those were relaxed by a learned potential and then loosely by DFT, which in a few left the potential's cell as it was.", "In our tests the cohesive energies of 22 transition metals missed by 0.4 eV per atom on average, and a compound carries its elements' errors in proportion.", "A label such as F1 counts that element's sites, in the structure's order.", "The formation energy is relative to bcc Na, fcc Ag, α-Ga and F₂ molecules.", "Our list of phases has no other structure of this formula, so none was compared.", "Its gap is called direct or indirect in the zone of the magnetic cell, which is twice as large as the crystal's primitive cell and folds its bands.", "r²SCAN can choose the wrong magnetic order, or give one to a crystal that really has none."], "caution": "Some of these results are doubtful; see the notes after them.", "values": {"formation_energy_eV_per_atom": -2.111, "energy_above_hull_meV_per_atom": 43, "cohesive_energy_eV_per_atom": 3.5, "band_gap_eV": 1.07, "gap_is_direct": false, "least_direct_gap_eV": 1.1, "density_g_per_cm3": 4.63, "volume_Å3_per_atom": 13.77, "magnetic_order": "antiferromagnetic", "kind_of_order_is_decided_in_this_method": true, "net_moment_μB_per_formula_unit": 0.0, "dimensions_of_bonding": 3, "is_polar": false, "nearest_neighbours_Å": {"Ga–F": 1.89, "Ag–F": 2.03, "Na–F": 2.2}, "neighbours": {"Na": "6 F (2 at 2.20 and 4 at 2.36 Å)", "Ag": "6 F at 2.03 to 2.55 Å [AgF₆ octahedron, uneven bonds, angles 76 to 104°]", "Ga": "6 F (4 at 1.89 and 2 at 1.91 Å) [GaF₆ octahedron, angles 84 to 96°]", "F1": "1 Ga at 1.91 Å and 2 Ag at 2.10 and 2.55 Å", "F2": "2 Ag at 2.03 and 2.39 Å and 1 Na at 2.20 Å", "F3": "1 Ga at 1.89 Å, 1 Ag at 2.20 Å and 1 Na at 2.36 Å"}, "shortest_distances_of_other_pairs_Å": {"Ag–Ag": 3.32, "Na–Ga": 3.39, "Ag–Ga": 3.67, "Na–Ag": 3.86}, "lowest_mixture_of_other_formulas": [{"formula": "AgF2", "space_group": "Pbca", "share_of_atoms": 0.5, "formation_energy_eV_per_atom": -1.328, "structure_is_from": "the Materials Project"}, {"formula": "NaGaF4", "space_group": "Pbcn", "share_of_atoms": 0.5, "formation_energy_eV_per_atom": -2.979, "structure_is_by_analogy": true}], "energy_above_that_mixture_meV_per_atom": 43}, "structure": {"cell": {"a": 7.105, "b": 6.888, "c": 6.782, "beta": 95.18}, "sites": [["Na", "2a", 0, 0, 0], ["Ag", "4i", 0.4828, 0, 0.7426], ["Ga", "2c", 0, 0, 0.5], ["F", "4i", 0.2697, 0, 0.5077], ["F", "4i", 0.3115, 0, 0.03], ["F", "8j", 0.0102, 0.1845, 0.7071]], "relaxed_in": "r²SCAN", "before_relaxation": {"source": "a calculated one from the Alexandria database", "space_group": "C2/m", "cell": {"a": 7.239, "b": 7.014, "c": 6.93, "beta": 95.42}, "sites": [["Na", "2a", 0, 0, 0], ["Ag", "4i", 0.4832, 0, 0.7431], ["Ga", "2c", 0, 0, 0.5], ["F", "4i", 0.2702, 0, 0.5092], ["F", "4i", 0.3127, 0, 0.0278], ["F", "8j", 0.0092, 0.1833, 0.7069]]}}, "notes_on_the_results": {"notes": ["Through its 6 F, Na shares edges with 2 Ga, and corners with 8 Ag. Through its 6 F, Ag shares edges with 2 Ag, and corners with 4 Na and 4 Ga. Through its 6 F, Ga shares edges with 2 Na, and corners with 8 Ag.", "Without a U, the gap in r²SCAN of a compound with moments on an open d shell can be several times too narrow."]}, "run_times": {"relaxation_and_ground_state": ["The learned potential PET-MAD, first guess at the structure, which DFT may not use (12 atoms): 9 s on 4 vCPUs (AMD EPYC).", "r²SCAN single point, 6 runs (12 atoms): from 20 s (108 k-points, light settings) to 26 s (144 k-points, spin-polarised, light settings) on 4 vCPUs (Intel Xeon), summing to 2.3 min.", "r²SCAN single point, 14 runs (spin-polarised): from 8 s (24 atoms, 54 k-points, light settings) to 31 s (24 atoms, 128 k-points) on 16 vCPUs (Intel Xeon), summing to 4.0 min.", "r²SCAN relaxation, 2 runs (spin-polarised): 28 s (12 atoms, 108 k-points, 9 steps) and 37 s (24 atoms, 128 k-points, 3 steps) on 16 vCPUs (Intel Xeon).", "r²SCAN single point with band energies, 3 runs (24 atoms, 128 k-points, spin-polarised): from 37 s (bands at 82 k-points) to 77 s (bands at 137 k-points) on 16 vCPUs (Intel Xeon), summing to 3.0 min.", "Together these used 2.3 vCPU-hours."]}}